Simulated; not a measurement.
{"formula": "Mg6CoO8", "space_group": "Fm-3m", "property": "relaxed structure and formation energy", "method": {"name": "r²SCAN+U (U = 2.3 eV on Co)", "program": "dft", "known_error": "On oxides and halides with a U in our tests, it missed measured formation enthalpies by 0.03 eV per atom and volumes by 1% on average. Its competing phases and elements may have used any of our builds. Put on one zero, their energies agreed within 0.13 meV per atom in nine of ten, but about one magnetic run in fifty ended in another state."}, "notes": ["A learned potential took the relaxation's first steps, and DFT finished it. No distortion of lower symmetry was looked for, except any that an order of spins or orbitals brings, so the crystal may be unstable against one.", "The hull is built from a list of measured and predicted phases of these elements, in the same method. Most of those were relaxed by a learned potential and then loosely by DFT, which in a few left the potential's cell as it was.", "The energies of the metals with a U, and of O₂, F₂ and Cl₂, each have a shift that is fitted to measured formation enthalpies.", "A label such as O1 counts that element's sites, in the structure's order.", "The formation energy is relative to hcp Mg, Co's fitted energy and O₂'s fitted energy.", "Our list of phases has no other structure of this formula, so none was compared.", "Its gap is called direct or indirect in the zone of the magnetic cell, which is twice as large as the crystal's primitive cell and folds its bands.", "In our tests on oxides, the gap in r²SCAN with a U missed measured ones by 0.5 eV on average, and was about as often too wide as too narrow.", "r²SCAN+U can choose the wrong magnetic order, or give one to a crystal that really has none."], "caution": "Some of these results are doubtful; see the notes after them.", "structure": {"cell": {"a": 8.338}, "sites": [["Mg", "24d", 0, 0.25, 0.25], ["Co", "4a", 0, 0, 0], ["O", "8c", 0.25, 0.25, 0.25], ["O", "24e", 0.2278, 0, 0]], "relaxed_in": "r²SCAN+U (U = 2.3 eV on Co)", "before_relaxation": {"source": "a calculated one from the Alexandria database", "space_group": "Fm-3m", "cell": {"a": 8.425}, "sites": [["Mg", "24d", 0, 0.25, 0.25], ["Co", "4a", 0, 0, 0], ["O", "8c", 0.25, 0.25, 0.25], ["O", "24e", 0.2277, 0, 0]]}}, "values": {"formation_energy_eV_per_atom": -2.65, "energy_above_hull_meV_per_atom": 0, "band_gap_eV": 2.23, "gap_is_direct": false, "least_direct_gap_eV": 2.33, "density_g_per_cm3": 3.81, "volume_Å3_per_atom": 9.66, "magnetic_order": "antiferromagnetic", "kind_of_order_is_decided_in_this_method": true, "net_moment_μB_per_formula_unit": 0.0, "dimensions_of_bonding": 3, "is_polar": false, "nearest_neighbours_Å": {"Co–O": 1.9, "Mg–O": 2.08}, "neighbours": {"Mg": "6 O (2 at 2.08 and 4 at 2.09 Å) [MgO₆ octahedron, angles 80 to 100°]", "Co": "6 O at 1.90 Å [CoO₆ octahedron]", "O1": "6 Mg at 2.08 Å", "O2": "1 Co at 1.90 Å and 4 Mg at 2.09 Å"}, "shortest_distances_of_other_pairs_Å": {"Mg–Mg": 2.95, "Mg–Co": 2.95}, "lowest_mixture_of_other_formulas": [{"formula": "MgO", "space_group": "Fm-3m", "share_of_atoms": 0.733, "formation_energy_eV_per_atom": -3.047, "structure_is_from": "the Materials Project"}, {"formula": "MgCo2O4", "space_group": "Fd-3m", "share_of_atoms": 0.233, "formation_energy_eV_per_atom": -1.78, "structure_is_from": "the Materials Project"}, {"formula": "O2", "share_of_atoms": 0.033}], "energy_above_that_mixture_meV_per_atom": -1}, "notes_on_the_results": {"notes": ["The lowest orders that were compared lie within 1 meV per magnetic atom of each other, so in this method the crystal would order only below about 10 K, if at all, unless other pairs of spins couple more strongly.", "Through its 6 O, Mg shares edges with 8 Mg and 2 Co, and corners with 6 Mg (Mg–O–Mg 170 to 180°). Through its 6 O, Co shares edges with 12 Mg.", "The relaxed crystal is itself among the listed phases, one built by analogy with a form of Mg₆MnO₈.", "Occupations of the d shells' natural orbitals, out of 1 for each spin, with U = 2.3 eV on Co: Co, majority 1.00 × 3, 0.56 × 2 and minority 1.00 × 2, 0.42 × 2, 0.15.", "The electrons with a U may settle in several states, and this is the lowest that a search found in this cell. The orbitals with a U have less symmetry than the starting structure, and the atoms were free to follow."]}, "run_times": {"relaxation_and_ground_state": ["The learned potential PET-OMat, first guess at the structure, which DFT may not use (15 atoms): 11 s on 4 vCPUs (Intel Xeon).", "r²SCAN+U single point, 13 runs: from 6 s (15 atoms, 4×4×4 k-mesh, light settings) to 13 s (30 atoms, 24 k-points, spin-polarised, light settings) on 4 vCPUs, summing to 2.1 min.", "r²SCAN+U single point, 4 runs (30 atoms, spin-polarised, light settings): from 6 s (32 k-points) to 14 s (108 k-points) on 16 vCPUs (AMD EPYC), summing to 40 s.", "r²SCAN+U search for the lowest filling of the orbitals, 2 runs (spin-polarised, light settings): 11 s (30 atoms, 8 k-points) and 76 s (15 atoms, 16 k-points) on 4 vCPUs (AMD EPYC).", "r²SCAN+U relaxation, 2 runs (15 atoms, 4×4×4 k-mesh, spin-polarised): 10 s (3 steps) and 16 s (5 steps) on 4 vCPUs (AMD EPYC).", "r²SCAN+U relaxation, 3 runs (spin-polarised, 2 steps): from 6 s (15 atoms, 7×7×7 k-mesh) to 27 s (30 atoms, 160 k-points) on 16 vCPUs (AMD EPYC), summing to 40 s.", "r²SCAN+U single point with band energies, 2 runs (30 atoms, 160 k-points, spin-polarised): 22 s (bands at 31 k-points) and 37 s (bands at 97 k-points) on 16 vCPUs (AMD EPYC).", "Together these used 54 vCPU-minutes."]}}